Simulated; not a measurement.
{"film": "amorphous Ga–Zn oxide (Ga:Zn = 1:1)", "defect": "an oxygen vacancy", "method": "Plane-wave PAW DFT in VASP 6.6.1, with the potentials In_d, Ga_d_GW, Zn, O and H, at 450 eV, in a periodic amorphous cell of about 72 metal atoms, made self-consistent at the one k-point (¼, ¼, ¼). Each run begins with a rough one in PBEsol, which in a charged cell gives a BRMIX warning, as it starts from neutral atoms. Every run is a single point at a structure that r²SCAN relaxed in our DFT code, in a cell that a learned potential had quenched. A defect's structure is a minimum from a search about one site. It needn't be the lowest there, nor its charge the stable one. The cell has one defect for about 100 O, and a uniform background cancels any charge. Its O are matched to the perfect film's by the least movement, which also names any vacant site, and a distance from the defect is from the nearest of that site and its H. r²SCAN and LAK are meta-GGAs, and HSE06 is a screened hybrid. A quadrupole coupling, as NMR sees it, is C_Q = eQV_zz/h, where V_zz is the largest principal value in size of the electric field gradient at the nucleus, with the atoms at rest and no spin. η is that tensor's asymmetry, from 0 to 1, and near 1 the sign of C_Q means little. Q is 2.85783 for ²H, −25.58 for ¹⁷O, 772 for ¹¹⁵In, 107 for ⁷¹Ga and 122 for ⁶⁷Zn, in mb (Pyykkö, Mol. Phys. 116, 1328, 2018), the last good to 8%. The cores are frozen, so their polarisation is left out. The atoms described are any H, any hydroxyl's O, the nearest metal to any H on metal and, where electrons are trapped, the nearby metal or pair of metals whose spheres gain most s electrons in r²SCAN. Beside an H, those must also match the metals that hold the electrons in our DFT code. If that leaves no O or no metal, the most changed one is added, which is that within 4 Å whose 1s level the defect moves most, up or down. In, Ga and Zn count as bonded to O within 2.65, 2.35 and 2.5 Å, and to H within 2.45, 2.2 and 2.25, and H to O within 1.3.", "film's_making": "The film is modelled by 8 cubic, periodic and stoichiometric cells of 162 atoms, with no surface and no hydrogen of their own. A learned potential cooled each from a melt, at 10 K/ps from 1,900 to 700 K, at no pressure. r²SCAN relaxed the cells to zero pressure, though a cube keeps a shear stress of about 1 GPa, and aged them: it put a vacancy (neutral, and +2) or a proton at each O, or a hydride beside each metal atom, relaxed, undid that and relaxed again, and kept any form that was over 0.04 eV lower with no O–O or metal–metal bond. A wider search can still find lower ones. A sputtered or ALD film isn't made so, and its structure may differ.", "known_errors": "Against PySCF's r²SCAN with all electrons in 11 small molecules, the gradients at In, Ga and Zn were on average 10 to 12% too small with the usual potentials, and 2 to 4% with semicore ones, which free the next s and p shells. With either they were about 4% too small at O, and 3% too large at H. In four cells of amorphous InGaZnO₄, semicore potentials raised In's by 10%, Ga's by 9% and Zn's by 4%. No value here is corrected for that. In five defects' cells with the usual potentials, a cutoff of 600 eV or four k-points moved an element's in r²SCAN by under 1% on average. No larger cell was tried, and no second code has repeated a film.", "lab_check": "Against seven measured couplings of Zn, Ga and O in crystalline oxides and hydroxides, r²SCAN's median miss was 20%, which misses our bar of 15%, LAK's 20% and HSE06's 18%. r²SCAN's were 20 to 26% too small at three Ga, 43% at the one Zn, and up to 17% too large at three O. With semicore potentials, which we tried afterwards, its median miss was 18%. We found none at In or H, or in a film.", "series": "Quadrupole couplings: oxygen vacancies in amorphous Ga–Zn oxide (Ga:Zn = 1:1)", "cell": {"name": "cell 2, site 102", "atoms_with_no_defect": "Ga36 Zn36 O90", "side_Å": 12.53, "film's_density_g/cm³": 5.17}, "charge": "0", "metals_about_the_vacant_site_in_the_perfect_film": "Ga3", "atoms_within_4_Å_of_the_defect_or_described_below,_by_their_numbers_in_this_cell,_xyz_in_Å": "the vacant site: 0.00 0.00 0.00; Ga 23: 0.65 0.93 -0.98; Ga 19: 1.14 -1.26 -0.27; Ga 24: -1.38 0.88 2.10; O 107: -0.68 2.23 -1.32; O 130: 0.94 -2.18 1.29; O 139: 0.63 0.07 -2.72; O 142: -2.50 1.19 0.65; O 101: -0.06 2.16 1.91; O 108: 0.42 -2.45 -1.56; O 109: -0.85 -0.71 2.78; O 126: 2.03 2.17 -0.58; Zn 36: 2.11 1.88 1.37; O 104: 2.23 0.09 2.21; O 133: -1.78 -2.65 0.31; Zn 64: -2.61 1.43 -1.24; O 110: 3.02 -1.13 -0.52; Ga 9: 0.98 -1.19 2.89; Zn 71: -0.64 3.39 0.40; Ga 29: -0.41 -1.55 -3.09; Zn 46: -1.88 -2.26 2.21; Ga 25: -0.74 -3.70 -0.76; O 78: -2.15 -2.20 -2.49", "nuclei": [{"nucleus": "¹⁷O of atom 139", "is": "the most changed O within 4 Å", "neighbours_(and_how_many_O_each_metal_has)": "Ga at 1.82 Å (4 O), Ga at 1.94 Å (3 O), Ga at 1.96 Å (5 O)", "from_the_defect_Å": 2.8, "in_the_perfect_film": "Ga at 1.84 Å (4 O), Ga at 1.85 Å (4 O), Ga at 2.01 Å (5 O)", "moved_from_there_Å": 0.17, "in_the_perfect_film_in_r²SCAN": {"C_Q_MHz": 5.96, "η": 0.24}, "C_Q_MHz": {"r²SCAN": 5.93, "LAK": 5.67, "HSE06": 6.09}, "η": {"r²SCAN": 0.39, "LAK": 0.42, "HSE06": 0.38}}, {"nucleus": "⁷¹Ga of atom 23", "is": "a metal with a share of the trapped electrons", "neighbours": "O at 1.88, 1.90 and 1.94 Å; nearest metal Ga at 2.36 Å", "from_the_defect_Å": 1.5, "in_the_perfect_film": "O at 1.79, 1.85, 1.85 and 1.85 Å; nearest metal Ga at 2.88 Å", "moved_from_there_Å": 0.36, "s_electrons_gained_in_r²SCAN": 0.11, "in_the_perfect_film_in_r²SCAN": {"C_Q_MHz": -15.8, "η": 0.71}, "C_Q_MHz": {"r²SCAN": -28.0, "LAK": -29.5, "HSE06": -29.4}, "η": {"r²SCAN": 0.71, "LAK": 0.67, "HSE06": 0.7}}, {"nucleus": "⁷¹Ga of atom 19", "is": "a metal with a share of the trapped electrons", "neighbours": "O at 1.82, 1.90 and 1.90 Å; nearest metal Ga at 2.36 Å", "from_the_defect_Å": 1.72, "in_the_perfect_film": "O at 1.80, 1.84, 1.85 and 1.86 Å; nearest metal Ga at 2.88 Å", "moved_from_there_Å": 0.23, "s_electrons_gained_in_r²SCAN": 0.08, "in_the_perfect_film_in_r²SCAN": {"C_Q_MHz": 9.5, "η": 0.4}, "C_Q_MHz": {"r²SCAN": -18.4, "LAK": -19.6, "HSE06": -19.2}, "η": {"r²SCAN": 0.04, "LAK": 0.03, "HSE06": 0.03}}], "other_atoms_within_4_Å": {"columns": "the atom (and its neighbours), its distance from the defect in Å, C_Q in MHz in the perfect film in r²SCAN, the same here in r²SCAN, LAK and HSE06, and η here in r²SCAN", "rows": ["Ga 24 (4 O) 2.66 -13.5 20.2 20.2 20.9 0.52", "O 107 (Ga2Zn2) 2.68 1.86 -1.77 -1.69 -1.83 0.86", "O 130 (Ga3) 2.71 4.58 4.64 4.35 4.80 0.42", "O 142 (Ga2Zn) 2.84 5.87 5.73 5.47 5.87 0.23", "O 101 (GaZn3) 2.89 2.87 2.79 2.60 2.90 0.78", "O 108 (Ga3) 2.94 3.88 3.61 3.43 3.74 0.43", "O 109 (Ga2Zn) 3.00 3.93 4.69 4.42 4.84 0.47", "O 126 (GaZn3, was GaZn2) 3.02 -4.73 -2.59 -2.45 -2.67 0.54", "Zn 36 (5 O) 3.14 9.1 12.6 12.9 13.1 0.83", "O 104 (GaZn3) 3.14 2.23 2.16 2.11 2.18 0.87", "O 133 (Ga2Zn) 3.21 5.01 4.83 4.43 5.04 0.59", "Zn 64 (4 O) 3.22 -22.5 -25.7 -26.0 -26.7 0.66", "O 110 (Ga2Zn) 3.26 5.49 5.29 4.93 5.47 0.35", "Ga 9 (5 O) 3.27 -24.0 -19.7 -19.8 -20.2 0.60", "Zn 71 (4 O) 3.48 19.2 14.2 14.4 14.7 0.95", "Ga 29 (5 O) 3.48 22.8 16.8 16.8 17.1 0.29", "Zn 46 (4 O) 3.67 15.8 16.5 16.9 16.8 0.79", "Ga 25 (4 O) 3.85 18.0 15.0 15.1 15.6 0.92", "O 78 (Ga2Zn) 3.96 4.70 4.86 4.66 4.96 0.83"]}, "run_times": ["r²SCAN ground state, with core levels and field gradients, in VASP, 2 runs (161 to 162 atoms): 400 to 671 s each on 16 vCPUs (AMD EPYC, Intel Xeon).", "LAK ground state, with core levels and field gradients, in VASP (161 atoms): 551 s on 16 vCPUs (Intel Xeon).", "HSE06 ground state, with core levels and field gradients, in VASP (161 atoms): 2,864 s on 16 vCPUs (AMD EPYC)."]}